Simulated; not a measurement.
{"formula": "CuO", "space_group": "P4_2/mmc", "property": "pair of antisites", "of": {"defect": "Cu and O on each other's sites", "ends_as": "another defect, in which an exchanged atom lies far from the site that it was given", "charge": 0}, "method": {"name": "r²SCAN supercell, relaxed in a fixed cell", "program": "dft", "known_error": "It wasn't checked against measurement; in seven tests a larger cell changed it by up to 0.34 eV, and may change it by more where the two atoms aren't neighbours or leave their sites."}, "notes": ["Two nearby atoms of unlike elements, from among Cu and O, were exchanged in an antiferromagnetic supercell of 72 atoms that repeats every 10.1 Å, and all atoms were relaxed in the fixed cell.", "Only the neutral defect was calculated, though in a crystal with a gap a charged one may cost less.", "The remaining notes are on the crystal's structure and ground state.", "A real form can lie above another if it is made at high pressure or temperature. DFT can also misrank two forms, as r²SCAN puts rutile above anatase, and hcp Co above bcc.", "r²SCAN binds monovalent Cu in oxides too weakly against divalent Cu and the metal, by about 0.1 eV for each Cu atom in our test against measurement. So it makes Cu₂O unstable against CuO and Cu, though the real one is stable.", "r²SCAN can choose the wrong magnetic order, or give one to a crystal that really has none."], "caution": "Some of these results are doubtful; see the notes after them.", "values": {"energy_to_exchange_two_nearby_atoms_eV": 7.19}, "structure": {"cell": {"a": 2.894, "c": 5.141}, "sites": [["Cu", "2c", 0, 0.5, 0], ["O", "2e", 0, 0, 0.25]], "relaxed_in": "r²SCAN", "starting_structure": "a measured one from the Crystallography Open Database"}, "ground_state": {"method": "r²SCAN", "program": "dft", "energy_above_hull_meV_per_atom": 9, "magnetic_order": "antiferromagnetic"}, "notes_on_the_results": {"notes": ["The cheapest pair that stays exchanged is Cu–O (3.48 Å), whose exchange takes 7.19 eV.", "The exchanged O ends 1.3 Å and the exchanged Cu ends 1.0 Å from the site that it was given, so the energy is that of what the swap turns into, and not of a plain pair of antisites. The distances that shorten by 0.4 Å or more, to under 3.6 Å, are 2 Cu–O from 2.89 to 1.93 Å, 2 Cu–Cu from 3.29 to 2.55 Å, 2 Cu–Cu from 3.48 to 2.74 Å, 2 Cu–Cu from 3.29 to 2.72 Å, 1 Cu–O from 3.29 to 2.12 Å, 1 O–O from 1.94 to 1.46 Å and 28 more, which may include new bonds. Besides, 2 O and 2 Cu move by 0.7 to 1.3 Å.", "The exchanged atoms' moments: Cu +0.0 μB, against +0.6 on its own site. Each is counted in a sphere whose size follows the atom's shortest bond, so part of a change can come from that. The crystal's gap in r²SCAN is 0.40 eV, and the swap leaves 2.0 empty states in it, about 0.3 eV above the valence band.", "A learned potential (PET-OMat) gave DFT its first guesses. It also pushed the atoms around this pair to look for other minima, and the lowest that it reached in that way led DFT to a higher form. Also relaxed: another Cu–O (3.48 Å), 0.04 eV higher; Cu–O (3.48 Å) from a pushed guess, 0.05 eV higher. Cu–O (1.94 Å) and another Cu–O (1.94 Å) don't count, since on relaxing one of the two atoms goes back to its own site. The relaxation kept any symmetry that the pair has, which may be all that stops its atoms from going back.", "The remaining notes are on the crystal's structure and ground state.", "Its volume ends 6% larger than in the measured structure from which it began, which is beyond the usual error.", "The crystal's relaxation began in space group C2/c with 4 atoms in the primitive cell, and ended within 0.03 Å of the higher symmetry of space group P4_2/mmc.", "The crystal lies 9 meV per atom above another structure of this formula, one from the Materials Project in space group C2/c. That structure was calculated in its measured magnetic order, which our search of orders doesn't reach.", "Without a U, the gap in r²SCAN of a compound with moments on an open d shell can be several times too narrow."]}, "run_times": {"this_property": ["The learned potential PET-OMat, relaxations of a supercell with an antisite pair, 2 runs (72 atoms, 2 defect positions): 40 to 87 s each on 16 vCPUs.", "r²SCAN relaxation in a fixed cell, 6 runs (72 atoms, 16 k-points, spin-polarised): from 19 min (5 steps) to 3.3 h (36 steps) on 16 vCPUs, summing to 6.9 h.", "r²SCAN relaxation in a fixed cell (72 atoms, 16 k-points, spin-polarised, 18 steps): 2.2 h on 32 vCPUs (AMD EPYC).", "r²SCAN single point, 22 runs (spin-polarised): from 46 s (8 atoms, 405 k-points) to 43 min (72 atoms, 45 k-points) on 16 vCPUs, summing to 4.7 h.", "r²SCAN single point (8 atoms, 144 k-points, spin-polarised): 20 s on 4 vCPUs (Intel Xeon).", "r²SCAN single point (72 atoms, 16 k-points, spin-polarised): 22 min on 32 vCPUs (Intel Xeon).", "r²SCAN relaxation in a fixed cell, with its SCF unconverged (72 atoms, 16 k-points, spin-polarised): 12 min on 16 vCPUs (AMD EPYC).", "Together these used 273 vCPU-hours.", "Its runs, timed or not, include those on the perfect crystal."]}}